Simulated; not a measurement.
{"formula": "PuBrCl", "space_group": "P3m1", "property": "electric field gradients and quadrupole couplings", "method": {"name": "r²SCAN+rVV10", "program": "dft", "known_error": "In our tests on 74 crystals, none a known magnet or with a U, 83 quadrupole couplings lay typically 10% from the measured ones, but small ones can be far off, and in four salts with nearly degenerate d orbitals Fe's Mössbauer splittings were mostly 1.6 to 3 times too large."}, "notes": ["The gradients are for atoms at rest. Vzz is the tensor's principal value of largest size. A coupling is the size of eQVzz/h, for the isotope's tabulated quadrupole moment Q (Stone, IAEA, INDC(NDS)-0833, 2021).", "Spin–orbit coupling is left out, which can move the gradients at and beside Pu. In our tests it moved some heavy elements' by next to nothing, and Bi's in Bi₂Se₃ by over half.", "The gradients are those of the magnetic state, whose order, uneven filling of the orbitals or slight distortion can give a site a gradient or an asymmetry that the structure's symmetry forbids. Where it makes a site's atoms differ, the largest is given. An NQR line leaves out the hyperfine field of that order, which would split it.", "The remaining notes are on the crystal's structure and ground state.", "A partly filled 5f shell has several states in r²SCAN, and a calculation can end in one that is up to 0.1 eV per atom above the lowest, with another gap and another ranking of the magnetic orders. In our tests, r²SCAN's volumes for metals with moments on plutonium ran from 6% too small to 10% too large. In our tests, r²SCAN put plutonium's dihalides, Pu₂Cl₅ and Pu₂Br₅ 50 to 150 meV per atom below mixtures of the metal and the trihalide. That is doubtful, since a study of the phase diagram of Pu and PuCl₃ found no lower chloride (Los Alamos report LADC-5728).", "The ground state's moments on plutonium are the spins alone, without the orbital moments that spin–orbit coupling brings. The real moments on plutonium, and their order, may be quite different, and in many such metals they vanish.", "DFT can miss strong correlation in the 5f bands of plutonium, so the real states at the Fermi level may be quite different.", "Without a U, r²SCAN+rVV10 can turn an insulating oxide or halide with moments into a metal.", "r²SCAN+rVV10 can give a metal moments that are too large, or that the real one lacks, and can choose the wrong order."], "caution": "Some of these results are doubtful; see the notes after them.", "values": {"sites": {"Pu": {"Vzz_1e21_V_per_m2": null}, "Br": {"Vzz_1e21_V_per_m2": 3.7, "asymmetry": 0.0, "isotope": "79Br", "quadrupole_coupling_size_MHz": 27.6, "highest_NQR_line_MHz": 13.8}, "Cl": {"Vzz_1e21_V_per_m2": 0.41, "asymmetry": 0.0, "Vzz_axis": "along c", "isotope": "35Cl", "quadrupole_coupling_size_MHz": 0.802, "highest_NQR_line_MHz": 0.401}}}, "structure": {"cell": {"a": 3.848, "c": 6.657}, "sites": [["Pu", "1a", 0, 0, 0], ["Br", "1b", "1/3", "2/3", 0.2904], ["Cl", "1c", "2/3", "1/3", 0.7398]], "relaxed_in": "r²SCAN+rVV10", "starting_structure": "a calculated one from the Alexandria database"}, "ground_state": {"method": "r²SCAN+rVV10", "program": "dft", "energy_above_hull_meV_per_atom": 105, "magnetic_order": "ferromagnetic", "kind_of_order_is_decided_in_this_method": false}, "notes_on_the_results": {"notes": ["In 10²¹ V/m², Vzz comes out as −19.5 (asymmetry 0.00) at Pu. That isn't given as a value, since the f shell may be partly filled, and this calculation can't be relied on for which of its orbitals are filled.", "By Löwdin's projections, Cl's p orbital along the axis of Vzz holds 1.77 electrons, and the two across it 1.76 each on average. These counts move charge from anions to cations, so they compare only between sites with like neighbours, and to about 0.03 electron. In our tests an imbalance of under 0.2 electron followed the gradient poorly.", "At Br, a coarser mesh of k-points may change the gradient by up to a quarter, or by 0.04 × 10²¹ V/m² where it is small.", "The remaining notes are on the crystal's structure and ground state.", "The magnetic order is undecided, since the lowest states are too close to rank with confidence.", "Spin–orbit coupling takes the ground state's density of states at the Fermi level from 0.46 to 0.21 per eV per atom."]}, "run_times": {"this_property": ["r²SCAN+rVV10 single point with electric field gradients, 2 runs (3 atoms, spin-polarised): 1.8 min (5,733 k-points) and 4.0 min (14,297 k-points) on 16 vCPUs (Intel Xeon).", "r²SCAN+rVV10 single point (3 atoms, 2,890 k-points, spin-polarised): 93 s on 16 vCPUs (AMD EPYC).", "Together these used 2.0 vCPU-hours."]}}